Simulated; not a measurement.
{"formula": "ZnCoSi2O6", "space_group": "Pbca", "property": "relaxed structure and formation energy", "method": {"name": "r²SCAN+U (U = 2.3 eV on Co)", "program": "dft", "known_error": "On oxides and halides with a U in our tests, it missed measured formation enthalpies by 0.03 eV per atom and volumes by 1% on average. Its competing phases and elements may have used any of our builds. Put on one zero, their energies agreed within 0.13 meV per atom in nine of ten, but about one magnetic run in fifty ended in another state."}, "notes": ["DFT took every step of the relaxation. No distortion of lower symmetry was looked for, except any that an order of spins or orbitals brings, so the crystal may be unstable against one.", "The hull is built from a list of measured and predicted phases of these elements, in the same method. Most of those were relaxed by a learned potential and then loosely by DFT, which in a few left the potential's cell as it was.", "The energies of the metals with a U, and of O₂, F₂ and Cl₂, each have a shift that is fitted to measured formation enthalpies.", "A label such as Si1 counts that element's sites, in the structure's order.", "The formation energy is relative to hcp Zn, Co's fitted energy, diamond Si and O₂'s fitted energy.", "In our tests on oxides, the gap in r²SCAN with a U missed measured ones by 0.5 eV on average, and was about as often too wide as too narrow.", "r²SCAN+U can choose the wrong magnetic order, or give one to a crystal that really has none."], "caution": "Some of these results are doubtful; see the notes after them.", "values": {"formation_energy_eV_per_atom": -2.459, "energy_above_hull_meV_per_atom": 25, "band_gap_eV": 3.73, "gap_is_direct": false, "least_direct_gap_eV": 3.78, "density_g_per_cm3": 4.32, "volume_Å3_per_atom": 10.63, "magnetic_order": "antiferromagnetic", "kind_of_order_is_decided_in_this_method": false, "net_moment_μB_per_formula_unit": 0.0, "dimensions_of_bonding": 3, "is_polar": false, "nearest_neighbours_Å": {"Si–O": 1.6, "Co–O": 1.99, "Zn–O": 2.04}, "neighbours": {"Zn": "6 O at 2.04 to 2.21 Å [ZnO₆ octahedron, angles 80 to 97°]", "Co": "6 O (4 at 1.99 to 2.11 and 2 at 2.37 to 2.52 Å)", "Si1 and Si2": "4 O at 1.60 to 1.67 Å [SiO₄ tetrahedron, angles 101 to 116°]", "O1 and O6": "1 Si at 1.62 Å, 2 Zn at 2.04 to 2.21 Å and 1 Co at 2.08 to 2.11 Å", "O2 and O5": "1 Si at 1.60 Å, 1 Co at 1.99 to 2.02 Å and 1 Zn at 2.05 to 2.07 Å", "O3 and O4": "2 Si at 1.64 to 1.67 Å (130 to 136° apart) and 1 Co at 2.37 to 2.52 Å"}, "shortest_distances_of_other_pairs_Å": {"Co–Si": 2.83, "Zn–Co": 2.95, "Si–Si": 3.02, "Zn–Zn": 3.13, "Zn–Si": 3.16}, "lowest_mixture_of_other_formulas": [{"formula": "Co2SiO4", "space_group": "Pnma", "share_of_atoms": 0.35, "formation_energy_eV_per_atom": -2.073}, {"formula": "Zn2SiO4", "space_group": "R-3", "share_of_atoms": 0.35, "formation_energy_eV_per_atom": -2.347, "structure_is_from": "the Materials Project"}, {"formula": "SiO2", "space_group": "P3_221", "share_of_atoms": 0.3, "formation_energy_eV_per_atom": -3.12, "structure_is_from": "the Materials Project"}], "energy_above_that_mixture_meV_per_atom": 25, "lower_form_from_a_second_start": {"space_group": "Pbca", "cell": {"a": 5.308, "b": 18.232, "c": 9.128}, "sites": [["Zn", "8c", 0.5917, 0.1241, 0.0151], ["Co", "8c", 0.5898, 0.1254, 0.353], ["Si", "8c", 0.0874, 0.724, 0.6645], ["Si", "8c", 0.2243, 0.0278, 0.8336], ["O", "8c", 0.0902, 0.6865, 0.1675], ["O", "8c", 0.1188, 0.6875, 0.5045], ["O", "8c", 0.0596, 0.553, 0.7153], ["O", "8c", 0.1708, 0.1955, 0.7591], ["O", "8c", 0.2071, 0.5666, 0.9873], ["O", "8c", 0.2253, 0.5618, 0.3351]]}}, "structure": {"cell": {"a": 5.198, "b": 18.302, "c": 8.938}, "sites": [["Zn", "8c", 0.1274, 0.1242, 0.1523], ["Co", "8c", 0.1367, 0.1232, 0.5126], ["Si", "8c", 0.0543, 0.7284, 0.6595], ["Si", "8c", 0.2043, 0.0269, 0.8357], ["O", "8c", 0.041, 0.6832, 0.1611], ["O", "8c", 0.0574, 0.691, 0.4976], ["O", "8c", 0.098, 0.5523, 0.698], ["O", "8c", 0.1722, 0.1971, 0.73], ["O", "8c", 0.1917, 0.5675, 0.9822], ["O", "8c", 0.2052, 0.5618, 0.3401]], "relaxed_in": "r²SCAN+U (U = 2.3 eV on Co)", "before_relaxation": {"source": "a calculated one from the Materials Project", "space_group": "Pbca", "cell": {"a": 5.29, "b": 18.509, "c": 9.115}, "sites": [["Zn", "8c", 0.1178, 0.1243, 0.1504], ["Co", "8c", 0.1254, 0.1237, 0.5085], ["Si", "8c", 0.0655, 0.7277, 0.6609], ["Si", "8c", 0.2136, 0.0261, 0.8354], ["O", "8c", 0.0537, 0.6838, 0.1606], ["O", "8c", 0.0722, 0.6894, 0.5011], ["O", "8c", 0.0822, 0.5512, 0.7043], ["O", "8c", 0.1645, 0.1974, 0.7328], ["O", "8c", 0.194, 0.5672, 0.9828], ["O", "8c", 0.214, 0.5628, 0.3403]]}}, "notes_on_the_results": {"notes": ["The lowest orders that were compared lie within 1 meV per magnetic atom of each other, so in this method the crystal would order only below about 10 K, if at all, unless other pairs of spins couple more strongly.", "Through its 6 O, Zn shares edges with 2 Zn and 3 Co, and corners with 6 Si. Through its 6 O, Co shares edges with 3 Zn and 1 Si, and corners with 6 Si. Through its 4 O, Si1 shares an edge with 1 Co, and corners with 3 Zn, 2 Co and 2 Si (Si–O–Si 136°). Through its 4 O, Si2 shares corners with 3 Zn, 4 Co and 2 Si (Si–O–Si 130°).", "Started from a learned potential's guess instead, DFT relaxes the crystal into another form, with space group Pbca and 11.04 Å³ per atom, which is 10 meV per atom lower. That form is antiferromagnetic, with moments of up to 2.62 μB within atomic spheres.", "Neighbours in that form: Zn has 4 O at 1.92 to 2.04 Å [ZnO₄, with angles of 90 to 167°]. Co has 6 O at 2.04 to 2.29 Å [CoO₆ octahedron, uneven bonds, angles 81 to 102°]. Si1 and Si2 have 4 O at 1.61 to 1.64 Å [SiO₄ tetrahedron, angles 105 to 116°]. O1 has 1 Si at 1.63 Å, 2 Co at 2.04 and 2.24 Å and 1 Zn at 2.04 Å. O2 and O5 have 1 Si at 1.61 Å, 1 Zn at 1.92 to 1.93 Å and 1 Co at 2.10 to 2.11 Å. O3 and O4 have 2 Si at 1.62 to 1.64 Å (138 to 142° apart). O6 has 1 Si at 1.63 Å, 1 Zn at 2.02 Å and 2 Co at 2.04 and 2.29 Å. The shortest Zn–Co distance is 2.91 Å, Zn–Si 2.99 Å, Si–Si 3.06 Å, Co–Si 3.24 Å and Co–Co 3.25 Å.", "The other values and the later notes are of the crystal, and not of that form.", "Another structure of this formula, one from the Materials Project in space group C2/c, lies 13 meV per atom below the crystal. That structure has a formation energy of −2.471 eV per atom and 11.0 Å³ per atom, and is listed with 20 atoms in its primitive cell. On its own mesh of k-points, that structure's gap is 3.7 eV in r²SCAN+U (a full calculation may find another magnetic order, and a gap that differs by about 1 eV).", "The magnetic order is undecided, since the lowest states are too close to rank with confidence.", "Occupations of the d shells' natural orbitals, out of 1 for each spin, with U = 2.3 eV on Co: Co, majority 1.00 × 4, 0.99 and minority 1.00, 0.99, 0.13, 0.07, 0.05.", "The electrons with a U may settle in several states, and this is the lowest that a search found in this cell.", "The band gap is indirect, from Γ to the zone-boundary point k = (0.5, 0, 0). The least direct gap lies at Γ. Here k is in the reciprocal axes of the conventional cell."]}, "run_times": {"relaxation_and_ground_state": ["The learned potential PET-OMat, first guess at the structure, which DFT may not use (80 atoms): 37 s on 4 vCPUs (Intel Xeon).", "r²SCAN+U single point, 81 runs: from 11 s (80 atoms, 12 k-points, light settings) to 4.8 min (80 atoms, 40 k-points, spin-polarised) on 16 vCPUs, summing to 83 min.", "r²SCAN+U search for the lowest filling of the orbitals, 4 runs (80 atoms, spin-polarised, light settings): from 99 s (4 k-points) to 13 min (6 k-points) on 16 vCPUs (Intel Xeon), summing to 21 min.", "r²SCAN+U relaxation, 7 runs (80 atoms, spin-polarised): from 35 s (8 k-points, 6 steps) to 6.2 min (40 k-points, 6 steps) on 16 vCPUs (Intel Xeon), summing to 22 min.", "r²SCAN+U single point with band energies, 2 runs (80 atoms, 48 k-points, spin-polarised): 1.8 min (bands at 8 k-points) and 3.3 min (bands at 22 k-points) on 16 vCPUs (Intel Xeon).", "Together these used 35 vCPU-hours."]}}